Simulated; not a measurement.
{"formula": "Ca3Cu2Ga2", "space_group": "Pbcm", "property": "plasma frequency and Fermi velocity", "method": {"name": "r²SCAN", "program": "The DFT code and BoltzTraP2 26.3.1", "known_error": "In our tests on 28 metals, its plasma frequencies missed the measured ones by 13% in the median and were mostly too high, most of all in the magnets Fe and FeSn, at 1.7 and 2.6 times the measured."}, "notes": ["BoltzTraP2 interpolated the bands from 2941 irreducible k-points. The sums over the Fermi surface are at 300 K, without spin–orbit coupling. The plasma frequency is Drude's, unscreened. All electrons are taken to have one mean free path λ, which isn't calculated. Correlations that make electrons heavier are left out."], "values": {"plasma_frequency_eV": 1.93, "rms_fermi_velocity_1e5_m_per_s": 2.63, "resistivity_times_mean_free_path_1e-16_ohm_m2": 37.7, "lowest_plasma_frequency_eV": 1.48, "highest_plasma_frequency_eV": 2.47, "resistivity_times_mean_free_path_along_best_axis_1e-16_ohm_m2": 24.9, "resistivity_times_mean_free_path_along_worst_axis_1e-16_ohm_m2": 56.1}, "structure": {"cell": {"a": 5.677, "b": 8.165, "c": 13.269}, "sites": [["Ca", "4d", 0.1548, 0.2383, 0.25], ["Ca", "8e", 0.3646, 0.6144, 0.6025], ["Cu", "8e", 0.1153, 0.5275, 0.0861], ["Ga", "4c", 0.13, 0.25, 0], ["Ga", "4d", 0.3242, 0.5853, 0.25]], "relaxed_in": "r²SCAN", "starting_structure": "a calculated one from the Alexandria database"}, "ground_state": {"method": "r²SCAN", "program": "dft", "energy_above_hull_meV_per_atom": 1, "magnetic_order": "none"}, "notes_on_the_results": {"notes": ["The plasma frequency is 2.47 eV along b, 1.69 along c and 1.48 along a, with a root mean square of 1.93. On their own k-mesh, these sums have 0.45 states per eV and atom at the Fermi level.", "The resistivity times λ is 24.9 × 10⁻¹⁶ Ω m² along b, 46.5 along c and 56.1 along a, with a harmonic mean of 37.7."]}, "run_times": {"this_property": ["r²SCAN single point with band energies, 16 runs (28 atoms, 105 k-points): from 55 s (bands at 30 k-points) to 5.8 min (bands at 320 k-points) on 16 vCPUs (Intel Xeon), summing to 50 min.", "BoltzTraP2, band interpolation and Boltzmann transport, 6 runs (28 atoms): from 3 s (11 bands, 30 irreducible k-points) to 56 s (12 bands, 2,941 irreducible k-points) on 4 vCPUs (AMD EPYC), summing to 75 s.", "Together these used 13 vCPU-hours."]}}